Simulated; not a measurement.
{"formula": "CdFe(SO4)2", "space_group": "C2/m", "property": "effective masses", "method": {"name": "r²SCAN+U without spin–orbit coupling or phonons, as the bare bands' conductivity masses, averaged over each edge's carriers at 300 K", "program": "The DFT code and BoltzTraP2 26.3.1"}, "notes": ["A carrier's mass is the harmonic mean over directions.", "The distance to the next band is the least at one k-point, among the states within 0.1 eV of the edge.", "The masses are averaged over magnetic domains.", "The moments are held in their order, which a real crystal may have lost at 300 K. Another order, even of nearly the same energy, can halve or double a heavy mass.", "Values are capped at 50 mₑ. A heavier mass is only rough, and the interpolation's noise can make it far too light.", "These masses can depend strongly on the U, and with the same U two codes differed by a quarter in one of our tests. Real carriers in such a crystal may hop as small polarons, which are left out.", "The remaining notes are on the crystal's structure and ground state.", "In our tests on oxides, the gap in r²SCAN with a U missed measured ones by 0.5 eV on average, and was about as often too wide as too narrow.", "r²SCAN+U can choose the wrong magnetic order, or give one to a crystal that really has none."], "caution": "Some of these results are doubtful; see the notes after them.", "values": {"electron_mass_mₑ": 0.56, "electron_masses_by_direction_mₑ": {"along b": 0.48, "at 6° from [10−1]": 0.55, "at 3° from [101]": 0.68}, "electron_density_of_states_mass_mₑ": 0.55, "effective_density_of_conduction_states_at_300_K_per_cm3": 1e+19, "distance_to_the_next_conduction_band_of_its_spin_eV": 0.51, "hole_mass_mₑ": "over 50", "hole_masses_by_direction_mₑ": {"along b": "over 50", "at 3° from c": "over 50", "at 3° from the normal to the bc plane": "over 50"}, "hole_density_of_states_mass_mₑ": 24, "effective_density_of_valence_states_at_300_K_per_cm3": 2.9e+21, "distance_to_the_next_valence_band_of_its_spin_eV": 0.98}, "structure": {"cell": {"a": 8.109, "b": 5.299, "c": 6.904, "beta": 91.59}, "sites": [["Cd", "2a", 0, 0, 0], ["Fe", "2c", 0, 0, 0.5], ["S", "4i", 0.3549, 0, 0.7408], ["O", "4i", 0.2454, 0, 0.5687], ["O", "4i", 0.2685, 0, 0.9241], ["O", "8j", 0.0377, 0.2701, 0.2649]], "relaxed_in": "r²SCAN+U (U = 2.5 eV on Fe)", "starting_structure": "a calculated one, made by putting other elements into a structure from the Materials Project or the Crystallography Open Database and relaxing it with the learned potential PET-OMat"}, "ground_state": {"method": "r²SCAN+U", "program": "dft", "energy_above_hull_meV_per_atom": 0, "magnetic_order": "antiferromagnetic"}, "notes_on_the_results": {"notes": ["Holes: 120 mₑ along b, 150 at 3° from c and 320 at 3° from the normal to the bc plane, with a harmonic mean of 170. Their density-of-states mass, with all bands and valleys, is 23.6 mₑ. At the edge's own wavevector, the next band of its spin lies 1.42 eV lower. Among the states within 0.1 eV of the edge, that vertical distance falls to about 0.98 eV.", "The magnetic cell is twice as large as the crystal's primitive cell. That folds the bands, so the next band can be the same one, brought from another wavevector."], "on_the_method": {"known_error": "We have no test on magnets or on bands as narrow as its holes', whose masses depend strongly on the functional and the U, and whose real carriers often hop as small polarons."}}, "run_times": {"this_property": ["r²SCAN+U single point with band energies, 5 runs (24 atoms, 144 k-points, spin-polarised): from 26 s (bands at 91 k-points) to 2.3 min (bands at 320 k-points) on 16 vCPUs, summing to 6.6 min.", "BoltzTraP2, band interpolation and Boltzmann transport (24 atoms, 4 bands, 417 irreducible k-points): 6 s on 4 vCPUs (AMD EPYC).", "Together these used 1.8 vCPU-hours."]}}